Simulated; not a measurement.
{"formula": "Zr6RuSi2", "space_group": "P-62m", "property": "relaxed structure and formation energy", "method": {"name": "r²SCAN", "program": "dft", "known_error": "On alloys and other crystals with few anions or none in our tests, it missed measured formation enthalpies by 0.05 eV per atom and volumes by 1.5% on average. Its competing phases and elements may have used any of our builds. Put on one zero, their energies agreed within 0.13 meV per atom in nine of ten, but about one magnetic run in fifty ended in another state."}, "notes": ["A learned potential took the relaxation's first steps, and DFT finished it. No distortion of lower symmetry was looked for, except any that an order of spins or orbitals brings, so the crystal may be unstable against one.", "The hull is built from a list of measured and predicted phases of these elements, in the same method. Most of those were relaxed by a learned potential and then loosely by DFT, which in a few left the potential's cell as it was.", "In our tests the cohesive energies of 22 transition metals missed by 0.4 eV per atom on average, and a compound carries its elements' errors in proportion.", "The states at the Fermi level are averaged over about 0.1 eV.", "A label such as Zr1 counts that element's sites, in the structure's order.", "The formation energy is relative to ω-Zr (lower in r²SCAN than its usual form), hcp Ru and diamond Si.", "Our list of phases has no other structure of this formula, so none was compared."], "values": {"formation_energy_eV_per_atom": -0.598, "energy_above_hull_meV_per_atom": 114, "cohesive_energy_eV_per_atom": 6.13, "band_gap_eV": 0.0, "states_at_fermi_level_per_eV_per_atom": 1.13, "unenhanced_sommerfeld_coefficient_mJ_per_K2_per_mol_of_atoms": 2.67, "density_g_per_cm3": 6.6, "volume_Å3_per_atom": 19.7, "magnetic_order": "none", "dimensions_of_bonding": 3, "is_polar": false, "nearest_neighbours_Å": {"Zr–Ru": 2.65, "Zr–Si": 2.86}, "neighbours": {"Zr1": "4 Si at 2.90 Å, 8 Zr (2 at 3.06, 4 at 3.27 and 2 at 3.56 Å) and 1 Ru at 3.14 Å", "Zr2": "2 Ru at 2.65 Å, 2 Si at 2.86 Å and 10 Zr at 3.06 to 3.56 Å", "Ru": "9 Zr (6 at 2.65 and 3 at 3.14 Å)", "Si": "9 Zr (3 at 2.86 and 6 at 2.90 Å)"}, "shortest_distances_of_other_pairs_Å": {"Ru–Ru": 3.56, "Si–Si": 3.56}, "lowest_mixture_of_other_formulas": [{"formula": "Zr2Si", "space_group": "I4/mcm", "share_of_atoms": 0.667, "formation_energy_eV_per_atom": -0.827, "structure_is_from": "the Materials Project"}, {"formula": "ZrRu", "space_group": "Pm-3m", "share_of_atoms": 0.222, "formation_energy_eV_per_atom": -0.72, "structure_is_from": "the Materials Project"}, {"formula": "Zr", "share_of_atoms": 0.111}], "energy_above_that_mixture_meV_per_atom": 114}, "structure": {"cell": {"a": 7.581, "c": 3.563}, "sites": [["Zr", "3f", 0.4136, 0, 0], ["Zr", "3g", 0.742, 0, 0.5], ["Ru", "1a", 0, 0, 0], ["Si", "2d", "1/3", "2/3", 0.5]], "relaxed_in": "r²SCAN", "before_relaxation": {"source": "a calculated one from the Alexandria database", "space_group": "P-62m", "cell": {"a": 7.586, "c": 3.583}, "sites": [["Zr", "3f", 0.4133, 0, 0], ["Zr", "3g", 0.7403, 0, 0.5], ["Ru", "1a", 0, 0, 0], ["Si", "2d", "1/3", "2/3", 0.5]]}}, "notes_on_the_results": {"notes": ["No lower state came from starting with parallel or opposed spins."]}, "run_times": {"relaxation_and_ground_state": ["The learned potential PET-MAD, first guess at the structure, which DFT may not use (9 atoms): 9 s on 4 vCPUs (AMD EPYC).", "r²SCAN single point, 15 runs (9 atoms): from 12 s (250 k-points, light settings) to 52 s (250 k-points, spin-polarised, light settings) on 4 vCPUs (Intel Xeon), summing to 7.8 min.", "r²SCAN single point, 3 runs (18 atoms, spin-polarised, light settings): from 12 s (5×5×5 k-mesh) to 62 s (180 k-points) on 16 vCPUs, summing to 95 s.", "r²SCAN relaxation (9 atoms, 250 k-points, 6 steps): 27 s on 4 vCPUs (Intel Xeon).", "r²SCAN single point with band energies (9 atoms, 297 k-points, bands at 132 k-points): 14 s on 16 vCPUs (Intel Xeon).", "Together these used 62 vCPU-minutes."]}}